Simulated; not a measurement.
{"formula": "Mo3Ge", "space_group": "Pm-3n", "property": "barrier to an atom's migration", "of": {"atom": "Mo", "mechanism": "vacancy", "path": "the easiest"}, "method": {"name": "r²SCAN in a supercell, on paths from nudged elastic bands in the learned potential PET-MAD", "program": "The DFT code, with UPET 0.3.1 and ASE 3.30 for the paths"}, "notes": ["The barrier is the least energy, above the lowest form of one isolated vacancy, at which the hops that were found join into an endless path. The energy to make the vacancy, its binding to other defects, and zero-point motion are left out.", "The supercell has 64 atoms and repeats every 9.9 Å, with the crystal's lattice held. The vacancy is neutral, since the crystal is a metal.", "The potential's own figures and the size corrections come from structures that the learned potential PET-MAD relaxed and DFT didn't. The potential was trained on r²SCAN.", "Only hops between Mo's own sites were tried, though in an alloy a path through another element's may be lower.", "Each energy has its own size correction, for the strain between the defect and its periodic copies, which the potential finds in a cell of 256 atoms.", "The search follows a limited number of forms and hops, and can miss a lower path.", "Fixed settings of the search for hops, unless a run says otherwise: BFGS relaxes the defect's forms to 0.015 eV/Å or for 150 steps, whichever comes first. Each hop is first relaxed halfway along, in up to 5 of the roomiest ways past the atoms in between. Only hops that may bear on a barrier, and a few more, get a band, by one of those ways. Another way gets one only if its middle lies below that band's top, so a lower way can be missed. A band starts with 5 to 9 images between its ends, and has springs of 1 eV/Å² and the improved tangent. FIRE moves it to 0.3 eV/Å or for 25 steps, and then, with its top image climbing and looser limits for the others, to 0.04 eV/Å or for 80 steps. A band that passes a resting place is split there. A top image that hasn't settled is then moved on its own, by BFGS. A hop is given up if its ends relax to other places, if over 0.12 eV/Å is left on its top image, or if an atom jumps over 2.2 Å between images. In a larger cell BFGS relaxes each form and saddle to 0.01 eV/Å or for 110 steps, with a saddle kept from moving along its band. Any band still running 120 minutes into the search is stopped, and so is any relaxation at 180 minutes.", "Fixed settings of DFT's correction of a hop: it takes up to 10 quasi-Newton steps, which start from the potential's force constants and move no atom over 0.2 Å. They end once the next is predicted to change the energy by under 0.02 eV, or 0.06 after the last that is allowed, and that change is added. A saddle whose first forces reach 0.15 eV/Å (rms) is also tested by a step off it, if any step is left."], "structure": {"cell": {"a": 4.934}, "sites": [["Mo", "6c", 0.25, 0, 0.5], ["Ge", "2a", 0, 0, 0]], "relaxed_in": "r²SCAN", "starting_structure": "a calculated one from the Materials Project"}, "values": {"barrier_eV": 1.7, "path_crosses_the_crystal": "along ⟨100⟩, or along a like direction in a separate row", "hops_calculated_in_DFT": [{"between": "two Mo sites", "length_Å": 2.47, "direction": "along ⟨100⟩", "saddle_above_the_lowest_form_eV": 1.7}], "neighbours_of_the_moving_atom": {"at_the_limiting_saddle": "2 Ge at 2.53 Å and 4 Mo at 2.81 Å", "nearest_other_atom_there": "Ge at 3.41 Å", "nearest_Ge_there_had_they_not_moved": "2.47 Å", "nearest_Ge_when_it_is_on_its_lattice_site": "4 at 2.76 Å"}, "size_correction_in_the_barrier_eV": 0.0, "by_the_learned_potential_alone": {"barrier_eV": 1.71, "energies_along_the_limiting_hop_without_size_correction_eV": [0.0, 0.42, 1.32, 1.71, 1.27, 0.4, 0.01], "limiting_hop_bows_by_Å": 0.0}}, "ground_state": {"method": "r²SCAN", "program": "dft", "energy_above_hull_meV_per_atom": 0, "magnetic_order": "none"}, "notes_on_the_results": {"notes": ["On the potential's vacancy and saddle, r²SCAN found forces of 0.10 eV/Å (rms). Relaxing them in r²SCAN moved atoms by up to 0.03 Å. That took 1 step for the vacancy and 1 step for the saddle.", "Of 2 candidate hops, the potential has a finished band for each. With no correction for the cell's size, it has the limiting hop's top at 1.71 eV. The lowest hop that this calculation left to the potential is one of 3.02 Å along ⟨211⟩, with its top at 2.87 eV.", "Joining hops into one network in all three directions takes 3.22 eV, by a calculation that rests partly on structures which only the potential relaxed.", "In the supercell the potential has 1.71 eV for the saddle that limits its own easiest path, and on the same structures, with no atom moved, a second potential, PET-OMat, has 1.73 eV."]}, "run_times": {"this_property": ["The learned potential PET-MAD, relaxations and nudged elastic bands for a vacancy's hops, then single points of the smaller cell in PET-OMat (63 atoms, at least 2 paths, minima and saddles relaxed again with 255 atoms): 78 s on 16 vCPUs (AMD EPYC).", "The learned potential PET-MAD, finite-difference Hessian to precondition DFT's steps, 2 runs (63 atoms): 55 to 56 s each on 4 vCPUs (AMD EPYC).", "r²SCAN single point, 4 runs (63 atoms, 54 k-points): 60 to 84 s each on 16 vCPUs (AMD EPYC), summing to 4.6 min.", "Together these used 1.7 vCPU-hours."]}}